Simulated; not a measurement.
{"formula": "C12H36Br2P4Tc", "space_group": "I-42m", "property": "band gap", "method": {"name": "HSE06, without phonons or spin–orbit coupling", "program": "dft", "known_error": "In our one test on a magnet of a 4d or 5d metal HSE06's gap was about 2 eV wider than the measured one, and in 44 magnetic insulators of 3d metals it missed by 0.7 eV on average."}, "notes": ["An atomic sphere holds only a third to three quarters of a 4d or 5d ion's spin.", "Coordinates of k are in the reciprocal axes of the conventional cell.", "The remaining notes are on the crystal's structure and ground state.", "r²SCAN+rVV10 can choose the wrong magnetic order, or give one to a crystal that really has none."], "caution": "The crystal's structure or ground state is in some doubt; see the notes after the results.", "structure": {"cell": {"a": 9.357, "c": 11.961}, "sites": [["Tc", "2a", 0, 0, 0], ["C", "8i", 0.2338, 0.2338, 0.4138], ["C", "16j", 0.1262, 0.3347, 0.1164], ["P", "8i", 0.1795, 0.1795, 0.0326], ["H", "8i", 0.1549, 0.1549, 0.441], ["H", "16j", 0.05, 0.4007, 0.0714], ["H", "16j", 0.0754, 0.2966, 0.1928], ["H", "16j", 0.1008, 0.2803, 0.6377], ["H", "16j", 0.1859, 0.3187, 0.8621], ["Br", "4e", 0, 0, 0.2187]], "relaxed_in": "r²SCAN+rVV10", "starting_structure": "a calculated one from the Materials Project"}, "values": {"band_gap_eV": 1.88, "gap_type": "direct", "valence_top_at": "zone-boundary point k = (0.5, 0.5, 0)", "conduction_bottom_at": "zone-boundary point k = (0.5, 0.5, 0)", "least_direct_gap_eV": 1.88, "sizes_of_the_largest_moments_within_atomic_spheres_μB": {"Tc": 0.67}}, "ground_state": {"method": "r²SCAN+rVV10", "program": "dft", "energy_above_hull_meV_per_atom": 39, "band_gap_eV": 0.76, "magnetic_order": "ferromagnetic", "kind_of_order_is_decided_in_this_method": false}, "notes_on_the_results": {"notes": ["Both edges belong to the minority spin.", "The remaining notes are on the crystal's structure and ground state.", "The magnetic order is undecided, since the lowest states are too close to rank with confidence.", "A distortion to a lower symmetry strains the crystal by up to 1.2% and shifts atoms by up to 0.09 Å, which is averaged out in the structure that is given."]}, "run_times": {"this_property": ["HSE06 single point (55 atoms, 16 k-points, spin-polarised): 2.3 min on 16 vCPUs (Intel Xeon).", "PBEsol+U single point (55 atoms, 2×2×2 k-mesh, spin-polarised): 48 s on 4 vCPUs (Intel Xeon).", "PBEsol+U single point (55 atoms, 2×2×2 k-mesh, spin-polarised): 14 s on 16 vCPUs (Intel Xeon).", "PBEsol+U search for the lowest filling of the orbitals (55 atoms, 2×2×2 k-mesh, spin-polarised, light settings): 66 s on 4 vCPUs (Intel Xeon).", "HSE06 single point (55 atoms, 16 k-points, spin-polarised): 3.2 min on 32 vCPUs (Intel Xeon).", "Together these used 2.5 vCPU-hours."]}}